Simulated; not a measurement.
{"material": "amorphous SiO₂/largely crystalline HfO₂ with an oxide layer of 50% Mo and 50% Y", "family": "dipole layers between amorphous silica and largely crystalline hafnia", "design": {"dopant": "Y", "codopant": "Mo", "share": 50}, "added_cations_1e14_per_cm2": {"Mo": 3.63, "Y": 3.63}, "method": "Learned potentials made this structure. NEP89 quenched the two films, and PET-MAD relaxed them, and then, with every mass set to 25 u, melted the middle of the stack at 5000 K, held it at 3200 K for 4.5 ps, cooled it to 1400 K in 9 ps and then to 100 K, and relaxed it. r²SCAN at 500 eV (PAW, Γ point, dipole correction) then relaxed it for up to 12 steps, towards 0.12 eV/Å. Atoms tagged 0 stayed where the potentials put them, and those tagged 2 moved as one body. The undoped stacks' and crystalline oxides' values were calculated beforehand in the DFT code, with the same PAW files. A threshold shift is the vacuum step of a blank, which is the same stack with a layer of HfO₂, less this stack's.", "check_against_measurements": "This method missed its check: for six elements, differences between mean shifts were 0.32 V off, where 0.25 was allowed and predicting no change gives 0.44. That supports a large change's direction, and not its size. The other quantities are unchecked. No measured shift was compared for Mo. Measured with Y alone, in other stacks: −0.14 V for 0.1 nm of its oxide, and −0.22 V for 0.7 nm (Zheng et al., IEEE Transactions on Electron Devices, 2022).", "limits": "There is no silicon channel, gate metal or fixed charge, and the layer was put at the interface by hand. The potentials have no explicit long-range electrostatics. PET-MAD's energies favour large dipoles more than r²SCAN's do, so it probably exaggerates differences between layers. The slab's free faces can set its gap. The melt's height is fixed by an assumed volume for each oxide, which the added thickness mostly repeats.", "note": "This is one small glass. Its step scatters from glass to glass by 0.6 to 1.2 V, depending on the layer, so only the mean of many is a prediction. A state's shares are as the DFT code divides it among the atoms, and another division would give other shares.", "zero_of_the_shifts": "The blank only adds HfO₂ to HfO₂, which should shift nothing, yet its vacuum step lies 0.26 ± 0.05 V from that of the stack with no layer, for an unknown cause. So the zero of these shifts is unsure by about that much, and those from the blank were mostly more negative than the measured ones. This layer's mean shift is negative from the blank and positive from the stack with no layer, so the calculation doesn't show which way it moves a threshold.", "threshold_shift_of_all_cells_V": {"mean": -0.226, "standard_error": 0.074, "cells": 128, "mean_from_the_stack_with_no_layer": 0.039}, "r2SCAN": {"vacuum_step_hafnia_less_silica_eV": -1.875, "slab_gap_eV": 1.963, "highest_filled_state_shares": {"O": 0.95, "Si": 0.03, "Hf": 0.0, "Y": 0.01, "Mo": 0.0}, "lowest_empty_state_shares": {"O": 0.38, "Si": 0.0, "Hf": 0.03, "Y": 0.0, "Mo": 0.59}, "threshold_shift_V": 0.053, "largest_force_left_eV_per_angstrom": 1.351, "dopants": {"Mo": {"effective_coordination_number": 4.04, "oxygen_bond_angstrom": 1.792, "share_of_its_oxygens_on_Si": 0.12, "share_of_its_oxygens_on_Hf": 0.59}, "Y": {"effective_coordination_number": 5.81, "oxygen_bond_angstrom": 2.305, "share_of_its_oxygens_on_Si": 0.33, "share_of_its_oxygens_on_Hf": 0.58}}, "Si_O_Si_bridges": 44, "oxygens_on_one_Si": 8, "O_O_bonds": 0}, "structure_from_the_learned_potentials": {"cell_angstrom": [10.5, 10.5, 30.0], "elements": "O O Si O O O O O O Si Si Si Si O O Si O Si O O O Si Si O O Si O O Si O O O O Si O Si Si O O Si O O O O O O O O Si O O O Si O O O O Si Si Si Si O Si Si O O O O O Si O O Hf O O Hf O Hf Hf O O O Hf Hf O O Hf O Hf O Hf O O O Hf O Hf O O O O O Hf O O O O O O O O O O O O O O O O Hf O O Hf Hf O O O Hf O O Hf Hf O O O Hf O O Hf Hf O Hf Hf Hf O O O Y O O Mo O O O Mo O Y O Mo Mo O Y O O O O Y O O O", "tags": "11001001010010001110111011101010100111100110100101100101011000010011101021212121212121112222221211111221222211121111211111121122221122221221212211111111111111111111111111", "positions_angstrom": [[0.095, 7.304, 16.678], [4.426, 8.446, 9.908], [0.344, 5.976, 6.224], [9.718, 9.804, 5.412], [6.402, 3.315, 10.303], [4.152, 6.838, 7.911], [7.251, 0.693, 5.297], [8.186, 5.309, 9.232], [0.529, 8.757, 7.531], [5.763, 0.374, 11.029], [0.458, 9.596, 8.903], [3.5, 6.407, 6.484], [8.138, 6.881, 13.027], [6.832, 5.11, 6.774], [0.654, 3.058, 7.955], [5.507, 4.121, 6.642], [6.738, 10.48, 9.788], [9.125, 8.142, 10.778], [5.814, 5.803, 9.761], [6.113, 8.684, 7.916], [2.096, 2.161, 10.005], [5.292, 4.268, 9.614], [7.309, 6.19, 10.25], [4.323, 5.068, 6.027], [0.699, 8.831, 12.832], [1.797, 9.269, 11.648], [3.184, 5.185, 12.924], [5.189, 3.599, 8.15], [0.678, 2.086, 9.258], [5.562, 2.706, 5.77], [7.706, 5.876, 11.8], [8.28, 10.356, 7.5], [5.317, 9.633, 11.963], [6.818, 10.139, 8.183], [4.544, 0.043, 5.38], [2.985, 1.5, 11.173], [3.922, 4.014, 12.127], [5.264, 7.028, 12.141], [9.624, 9.394, 9.857], [5.759, 1.071, 5.934], [3.595, 9.379, 7.531], [7.766, 7.701, 9.95], [6.464, 1.424, 12.063], [9.48, 6.137, 7.153], [3.245, 2.57, 12.358], [8.721, 3.647, 7.504], [3.735, 7.748, 5.522], [1.581, 9.177, 10.032], [0.486, 8.895, 5.897], [10.024, 2.306, 10.405], [10.304, 7.056, 10.969], [1.92, 6.02, 6.701], [4.563, 8.34, 8.335], [8.204, 3.345, 12.151], [1.916, 9.595, 5.452], [3.942, 4.24, 10.509], [0.292, 7.362, 5.327], [4.55, 8.274, 11.507], [6.67, 3.016, 11.856], [8.717, 0.44, 6.028], [3.476, 9.358, 5.902], [0.119, 4.393, 5.745], [10.071, 3.192, 6.739], [9.763, 2.959, 11.879], [9.642, 1.796, 6.027], [0.574, 0.648, 8.527], [2.962, 8.19, 11.992], [4.376, 1.045, 10.481], [5.518, 3.911, 12.685], [8.234, 5.179, 7.641], [8.436, 8.331, 12.304], [5.866, 0.78, 7.53], [6.677, 5.942, 23.177], [8.542, 3.694, 15.008], [4.928, 7.055, 22.886], [4.533, 4.815, 17.751], [6.675, 4.569, 24.649], [5.089, 6.969, 20.336], [1.429, 3.278, 24.277], [6.246, 8.632, 20.137], [3.179, 4.569, 24.648], [6.622, 0.603, 21.154], [8.428, 8.528, 24.273], [1.968, 6.404, 16.886], [1.43, 9.784, 22.69], [5.057, 4.04, 19.601], [8.412, 4.898, 20.494], [5.123, 6.51, 18.47], [3.176, 5.942, 23.174], [3.177, 9.819, 24.649], [10.178, 0.695, 23.173], [10.178, 4.572, 24.65], [3.178, 2.128, 24.703], [6.678, 7.378, 24.702], [1.508, 8.421, 20.634], [1.429, 4.533, 22.693], [7.888, 9.636, 16.828], [9.974, 8.392, 20.466], [1.538, 6.926, 14.746], [3.72, 5.63, 16.05], [0.16, 2.136, 15.844], [8.426, 4.533, 22.694], [8.428, 3.278, 24.276], [8.787, 2.729, 17.652], [10.178, 2.13, 24.701], [3.177, 7.378, 24.699], [4.928, 1.807, 22.886], [10.178, 7.381, 24.701], [1.218, 6.959, 19.137], [0.241, 4.684, 16.784], [8.728, 5.849, 18.797], [8.426, 9.783, 22.689], [9.572, 6.492, 13.805], [9.858, 1.797, 13.129], [9.276, 9.54, 18.264], [3.266, 0.86, 21.132], [8.427, 7.058, 22.885], [3.192, 5.969, 21.037], [6.724, 5.92, 21.06], [1.568, 5.053, 20.253], [10.173, 0.888, 21.007], [9.259, 8.997, 15.154], [1.392, 1.318, 20.165], [6.677, 0.692, 23.176], [10.277, 5.657, 21.11], [4.939, 1.477, 19.439], [10.177, 9.821, 24.642], [1.429, 8.528, 24.273], [4.927, 9.78, 22.692], [1.429, 1.81, 22.886], [9.694, 7.576, 18.533], [4.356, 2.82, 20.884], [4.929, 4.531, 22.691], [6.678, 2.128, 24.702], [6.678, 9.819, 24.648], [4.928, 8.526, 24.275], [1.13, 1.865, 18.212], [8.427, 1.809, 22.885], [3.177, 0.692, 23.177], [6.626, 2.357, 18.553], [1.427, 7.058, 22.884], [4.982, 10.128, 20.516], [10.177, 5.944, 23.177], [4.929, 3.277, 24.275], [0.274, 4.13, 12.201], [1.353, 9.655, 15.435], [1.626, 9.977, 19.56], [0.975, 6.085, 12.533], [2.457, 3.178, 20.502], [2.213, 0.296, 11.934], [10.457, 3.18, 17.753], [2.514, 4.917, 18.312], [8.142, 0.857, 15.477], [3.652, 8.503, 20.574], [9.238, 2.104, 14.836], [5.863, 9.186, 16.77], [4.843, 6.27, 14.062], [8.05, 7.643, 17.103], [4.163, 9.147, 16.194], [0.414, 8.475, 14.713], [4.244, 8.348, 14.62], [8.445, 10.106, 20.3], [10.492, 3.764, 19.477], [7.245, 0.487, 18.295], [7.657, 3.162, 20.018], [7.119, 6.623, 14.297], [8.717, 5.999, 15.862], [3.707, 0.269, 16.09], [5.94, 3.551, 17.127], [2.987, 8.126, 17.194]]}, "structure_after_r2SCAN": {"cell_angstrom": [10.5, 10.5, 30.0], "elements": "O O Si O O O O O O Si Si Si Si O O Si O Si O O O Si Si O O Si O O Si O O O O Si O Si Si O O Si O O O O O O O O Si O O O Si O O O O Si Si Si Si O Si Si O O O O O Si O O Hf O O Hf O Hf Hf O O O Hf Hf O O Hf O Hf O Hf O O O Hf O Hf O O O O O Hf O O O O O O O O O O O O O O O O Hf O O Hf Hf O O O Hf O O Hf Hf O O O Hf O O Hf Hf O Hf Hf Hf O O O Y O O Mo O O O Mo O Y O Mo Mo O Y O O O O Y O O O", "tags": "11001001010010001110111011101010100111100110100101100101011000010011101021212121212121112222221211111221222211121111211111121122221122221221212211111111111111111111111111", "positions_angstrom": [[0.487, 7.599, 16.395], [4.432, 8.522, 9.888], [0.344, 5.976, 6.224], [9.718, 9.804, 5.412], [6.528, 3.31, 10.282], [4.152, 6.838, 7.911], [7.251, 0.693, 5.297], [8.245, 5.317, 9.236], [0.529, 8.757, 7.531], [5.821, 0.401, 11.004], [0.458, 9.596, 8.903], [3.5, 6.407, 6.484], [8.404, 6.872, 13.021], [6.832, 5.11, 6.774], [0.654, 3.058, 7.955], [5.507, 4.121, 6.642], [6.792, 10.48, 9.782], [9.184, 8.146, 10.762], [5.893, 5.774, 9.752], [6.113, 8.684, 7.916], [2.126, 2.167, 9.992], [5.384, 4.241, 9.606], [7.376, 6.189, 10.275], [4.323, 5.068, 6.027], [0.779, 8.854, 12.658], [1.912, 9.271, 11.542], [3.337, 5.194, 12.877], [5.189, 3.599, 8.15], [0.711, 2.085, 9.235], [5.562, 2.706, 5.77], [7.843, 5.872, 11.822], [8.28, 10.356, 7.5], [5.357, 9.674, 11.939], [6.818, 10.139, 8.183], [4.544, 0.043, 5.38], [3.061, 1.519, 11.128], [4.01, 3.975, 12.117], [5.431, 7.048, 11.947], [9.655, 9.418, 9.871], [5.759, 1.071, 5.934], [3.595, 9.379, 7.531], [7.812, 7.704, 9.966], [6.548, 1.417, 12.048], [9.48, 6.137, 7.153], [3.312, 2.549, 12.354], [8.721, 3.647, 7.504], [3.735, 7.748, 5.522], [1.642, 9.156, 9.953], [0.486, 8.895, 5.897], [10.046, 2.339, 10.35], [10.37, 7.071, 10.916], [1.92, 6.02, 6.701], [4.563, 8.34, 8.335], [8.318, 3.306, 12.191], [1.916, 9.595, 5.452], [4.043, 4.173, 10.504], [0.292, 7.362, 5.327], [4.641, 8.304, 11.461], [6.792, 2.994, 11.831], [8.717, 0.44, 6.028], [3.476, 9.358, 5.902], [0.119, 4.393, 5.745], [10.071, 3.192, 6.739], [9.881, 3.05, 11.794], [9.642, 1.796, 6.027], [0.574, 0.648, 8.527], [3.062, 8.186, 11.956], [4.464, 1.109, 10.437], [5.629, 3.89, 12.656], [8.234, 5.179, 7.641], [8.547, 8.335, 12.297], [5.866, 0.78, 7.53], [7.502, 6.515, 22.7], [9.11, 3.916, 14.914], [5.753, 7.629, 22.409], [5.234, 5.369, 17.428], [7.501, 5.142, 24.172], [5.864, 7.481, 19.841], [2.255, 3.852, 23.8], [7.131, 9.108, 19.744], [4.004, 5.143, 24.171], [7.381, 1.195, 20.683], [9.253, 9.102, 23.796], [2.46, 6.733, 16.507], [2.256, 10.357, 22.213], [5.65, 4.971, 19.356], [9.162, 5.298, 20.076], [5.72, 7.149, 17.936], [4.002, 6.515, 22.697], [4.003, 10.392, 24.172], [11.003, 1.269, 22.696], [11.003, 5.145, 24.173], [4.003, 2.702, 24.227], [7.503, 7.952, 24.225], [2.388, 8.861, 20.09], [2.254, 5.106, 22.216], [8.272, 9.889, 16.644], [10.822, 8.913, 20.081], [1.906, 7.168, 14.498], [4.219, 5.912, 15.758], [0.823, 2.37, 15.626], [9.251, 5.107, 22.217], [9.253, 3.851, 23.8], [9.641, 2.931, 17.495], [11.003, 2.703, 24.224], [4.002, 7.951, 24.222], [5.753, 2.38, 22.409], [11.003, 7.954, 24.224], [1.882, 7.407, 18.642], [0.987, 4.964, 16.479], [9.502, 6.05, 18.295], [9.251, 10.356, 22.212], [9.853, 6.576, 13.777], [10.217, 1.93, 13.029], [9.865, 9.911, 17.876], [4.212, 1.399, 20.629], [9.252, 7.631, 22.408], [3.824, 6.728, 20.579], [7.61, 6.478, 20.569], [2.353, 5.515, 19.87], [11.019, 1.427, 20.566], [9.416, 9.132, 14.962], [2.299, 1.843, 19.81], [7.503, 1.266, 22.699], [11.019, 6.17, 20.602], [5.725, 2.276, 18.833], [11.002, 10.395, 24.166], [2.254, 9.102, 23.796], [5.753, 10.353, 22.215], [2.254, 2.383, 22.409], [10.293, 7.97, 18.282], [5.299, 3.428, 20.426], [5.754, 5.104, 22.214], [7.504, 2.702, 24.225], [7.504, 10.393, 24.171], [5.754, 9.099, 23.798], [2.215, 2.373, 17.812], [9.253, 2.382, 22.408], [4.003, 1.266, 22.7], [7.512, 2.842, 18.026], [2.253, 7.632, 22.407], [5.918, 10.701, 19.793], [11.002, 6.517, 22.7], [5.754, 3.85, 23.798], [0.348, 4.272, 12.033], [1.468, 9.936, 15.063], [2.436, 10.507, 19.152], [1.208, 6.172, 12.418], [3.37, 3.725, 20.185], [2.337, 0.277, 11.857], [11.336, 3.483, 17.45], [3.194, 5.336, 17.991], [8.657, 1.169, 15.462], [4.543, 9.114, 19.953], [9.804, 2.336, 14.754], [6.196, 9.846, 16.645], [5.253, 6.138, 13.81], [8.444, 7.962, 17.091], [4.66, 9.428, 15.719], [0.587, 8.611, 14.555], [5.073, 8.315, 14.406], [9.282, 10.627, 19.92], [11.347, 4.025, 19.201], [7.735, 0.839, 18.125], [8.163, 3.651, 19.651], [7.417, 6.602, 14.307], [8.946, 6.128, 15.944], [3.974, 0.362, 15.092], [6.944, 4.393, 16.821], [3.394, 8.53, 16.678]]}, "run_times": ["melt and quench of 2 cells with the learned potential PET-MAD, 64 runs (170 atoms): 2,051 to 5,493 s each on 4 vCPUs (AMD EPYC, Intel Xeon).", "r²SCAN relaxation, 128 runs (170 atoms): 131 to 1,350 s each on 16 vCPUs (AMD EPYC, Intel Xeon).", "HSE06 single point, 4 runs (170 atoms): 487 to 845 s each on 16 vCPUs (AMD EPYC, Intel Xeon)."]}